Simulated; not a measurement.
{"formula": "La2CrPd3As4", "space_group": "P-4m2", "property": "magnetocrystalline anisotropy and orbital moments", "method": {"name": "r²SCAN with spin–orbit coupling, in the projected form, by second variation, summed by tetrahedra", "program": "dft", "known_error": "On 20 ferromagnetic metals in our tests, given their measured structures and orders, it had the measured easy direction for 16 and the anisotropy constant within a factor of two for 10, but another order can reverse its sign. r²SCAN has no unique form for spins that can tilt. On 60 random magnets with small cells, in the DFT code but with smearing, older PAW data and coarser k-meshes, the spin–orbit part in its multicollinear form, which we trust less, differed from the projected form's by a median of 21%, and had the other sign for 6. In the projected form, second variation came within 10% of self-consistent runs for 56 of the 58 of those that had both."}, "notes": ["The anisotropy is for 0 K, and includes the dipolar energy. We haven't tested the orbital moments against measurements.", "An element's sites are numbered as they come in the structure.", "The remaining notes are on the crystal's structure and ground state.", "r²SCAN puts the magnetic metals Cr, Fe and Co too low in energy beside many of their compounds, so one that has been made can seem unstable, most of all where that element is among its competing phases.", "r²SCAN can give a metal moments that are too large, or that the real one lacks, and can choose the wrong order."], "values": {"anisotropy_constant_MJ_per_m3": -0.27, "anisotropy_energy_meV_per_magnetic_atom": -0.34, "easy_plane_at_right_angles_to": "c", "direction_is_clear_of_the_k_point_error": true, "field_that_turns_it_out_of_the_plane_T": 3.0, "spin_magnetisation_T": 0.23, "orbital_moments_μB": {"spins along c": {"La": -0.004, "Cr": -0.02, "Pd2": 0.002}, "spins along a": {"La": -0.004, "Cr": -0.013, "Pd2": 0.005}}}, "structure": {"cell": {"a": 4.443, "c": 10.065}, "sites": [["La", "2g", 0, 0.5, 0.2576], ["Cr", "1a", 0, 0, 0], ["Pd", "1b", 0.5, 0.5, 0], ["Pd", "2g", 0, 0.5, 0.6173], ["As", "1c", 0.5, 0.5, 0.5], ["As", "1d", 0, 0, 0.5], ["As", "2g", 0, 0.5, 0.8668]], "relaxed_in": "r²SCAN", "starting_structure": "a calculated one from the Alexandria database"}, "ground_state": {"method": "r²SCAN", "program": "dft", "energy_above_hull_meV_per_atom": 56, "magnetic_order": "ferromagnetic"}, "notes_on_the_results": {"notes": ["Spin–orbit coupling is added to the collinear state by second variation. In r²SCAN the spin moments within atomic spheres are La 0.06, Cr 3.49, Pd2 −0.05, As3 −0.10 μB.", "The spins lie in the plane at right angles to c. Along c they cost 0.336 meV per magnetic atom more, so K = −0.271 MJ/m³, to within about 0.043 from the k-points and how they are summed.", "In meV per magnetic atom, the energy along a less that along c is made of −0.306 from spin–orbit coupling in second variation with smearing, +0.002 from removing the smearing and −0.032 from the dipolar fields between the atoms (without a sample's shape). Half the change in each element's spin–orbit energy is La +0.001, Cr +0.036, Pd −0.140, As −0.194. That splits what two elements cause together equally between them, and would add up to the first part if second order were exact.", "Orbital moments are means over a site's atoms, projected on orthogonalised (Löwdin) atomic orbitals, in second variation, and positive where parallel to the atom's spin.", "As a magnet it has no easy axis, and so no magnetic hardness.", "The dipolar part is summed over the spin density of the run without spin–orbit coupling. It leaves out each atom's field on itself, taking an atom to be all the points that lie nearest to it. With touching spheres as the atoms, it would be −0.025 meV per magnetic atom, in place of −0.032.", "In its projected form, r²SCAN sees the spin density only along the direction that is being tested, so a tilt of the spins away from that direction has no exchange field.", "The finest k-mesh has 1,728 points. The directions' energies are summed on it by tetrahedra, which have no smearing but converge more slowly with the k-mesh. The density, the spin and orbital moments and the elements' shares have a Gaussian smearing of 0.1 eV. The PAW data and the cutoff, of 528 eV, are the defaults of the DFT code."]}, "run_times": {"this_property": ["r²SCAN single point (10 atoms, 216 k-points, spin-polarised): 28 s on 4 vCPUs (Intel Xeon).", "NumPy and SciPy, dipolar sum over the spin density: 5 s on 4 vCPUs (Intel Xeon).", "r²SCAN single point with force-theorem magnetic anisotropy, continued from the converged state (10 atoms, 216 k-points, 1,728-point k-mesh for the non-self-consistent bands, spin-polarised): 4.8 min on 4 vCPUs (Intel Xeon).", "Together these used 22 vCPU-minutes."]}}